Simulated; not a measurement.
{"formula": "Y2ZrIn", "space_group": "P4/mmm", "property": "plasma frequency and Fermi velocity", "method": {"name": "r²SCAN", "program": "The DFT code and BoltzTraP2 26.3.1", "known_error": "In our tests on 28 metals, its plasma frequencies missed the measured ones by 13% in the median and were mostly too high, most of all in the magnets Fe and FeSn, at 1.7 and 2.6 times the measured."}, "notes": ["BoltzTraP2 interpolated the bands from 105 irreducible k-points. The sums over the Fermi surface are at 300 K, without spin–orbit coupling. The plasma frequency is Drude's, unscreened. All electrons are taken to have one mean free path λ, which isn't calculated. Correlations that make electrons heavier are left out.", "These are the figures of the magnetic order that is given, and can change much with that order.", "The remaining notes are on the crystal's structure and ground state.", "r²SCAN can give a metal moments that are too large, or that the real one lacks, and can choose the wrong order."], "structure": {"cell": {"a": 4.781, "c": 4.695}, "sites": [["Y", "2e", 0, 0.5, 0.5], ["Zr", "1a", 0, 0, 0], ["In", "1c", 0.5, 0.5, 0]], "relaxed_in": "r²SCAN", "starting_structure": "a calculated one from the Alexandria database"}, "values": {"plasma_frequency_eV": 2.25, "rms_fermi_velocity_1e5_m_per_s": 2.89, "resistivity_times_mean_free_path_1e-16_ohm_m2": 31.3, "lowest_plasma_frequency_eV": 1.97, "highest_plasma_frequency_eV": 2.72, "resistivity_times_mean_free_path_along_best_axis_1e-16_ohm_m2": 22.8, "resistivity_times_mean_free_path_along_worst_axis_1e-16_ohm_m2": 38.5}, "ground_state": {"method": "r²SCAN", "program": "dft", "energy_above_hull_meV_per_atom": 116, "magnetic_order": "antiferromagnetic"}, "notes_on_the_results": {"notes": ["The plasma frequency is 1.97 eV in the ab plane and 2.72 along c, with a root mean square of 2.25. On their own k-mesh, these sums have 0.62 states per eV and atom at the Fermi level.", "The resistivity times λ is 38.5 × 10⁻¹⁶ Ω m² in the ab plane and 22.8 along c, with a harmonic mean of 31.3."]}, "run_times": {"this_property": ["r²SCAN single point with band energies, 3 runs (8 atoms, 980 k-points, spin-polarised): from 19 s (bands at 105 k-points) to 42 s (bands at 320 k-points) on 16 vCPUs (Intel Xeon), summing to 82 s.", "BoltzTraP2, band interpolation and Boltzmann transport, 2 runs (8 atoms, 10 bands): 2 s (50 irreducible k-points) and 3 s (105 irreducible k-points) on 4 vCPUs (AMD EPYC).", "Together these used 22 vCPU-minutes."]}}